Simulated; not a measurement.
{"property": "binding energies and charge levels of a defect pair", "host": "3C-SiC", "formula": "SiC", "space_group": "F-43m", "defect": "B on a site of Si next to N on a site of C", "symbol": "B_Si–N_C", "method": "The defects' values and the gaps are calculated by DFT, and not measured. The main ones are the hybrid HSE06's, with r²SCAN's beside them where those were obtained. The program is the DFT code, a plane-wave PAW code, at 420 eV, with one mean-value k-point in each supercell. In every functional the cell is held at r²SCAN's lattice, and the host's sites and the distances between them are r²SCAN's. At each charge r²SCAN relaxed many starts in the small cell (sites, bonds made or broken, spins and random moves), and the best of those in the main cell. HSE06 then relaxed the best few at the charges that might be stable, with further starts where a carrier might settle on one atom. In the main cell the lowest states' energies add r²SCAN's change from that k-point to a 2×2×2 mesh. Charged cells have Kumagai and Oba's correction (Phys. Rev. B 89, 195205), by our own code, with the static permittivity. Band edges are the perfect crystal's in the same functional, a hybrid's from a coarse mesh plus r²SCAN's change to a fine one, and they aren't shifted to the measured gap. As a check of the size, r²SCAN's lowest structures were relaxed again in the large cell. There is no spin–orbit coupling, dispersion term or vibrational energy. Each run's spin is collinear and fixed. Open shells with no net spin were tried only on dangling bonds in a covalent crystal, or where some moments had turned over by themselves. Holes on separate anions were mostly tried only with parallel spins, so their net spin is undecided.", "known_error": "Against 60 measured levels of pairs, most of them in Si and none a deep one in an oxide, this method's HSE06 missed by 0.09 eV on average and by at most 0.42, so close levels or spins may be in the wrong order, and 14 of the 60 came out metastable or at or beyond a band's edge. Against 18 measured binding energies HSE06 missed by 0.21 eV on average and by at most 0.74, nearly always binding too strongly. Other functionals' values weren't checked against measurements. Levels in wide-gap oxides and nitrides are probably less sure, since they move with the share of exact exchange. The large cell moved about 95% of r²SCAN's levels and bindings by 0.09 eV or less, though it tends to move a layered host's further. Searching 61 defects again, with three times the random moves, found a lower state in HSE06 for 5 of them, by 0.2 to 0.5 eV, and at 7 of 183 stable charges.", "definitions": "The two parts are nearest neighbours of their kinds of site, and an interstitial lies beside its partner or on an atom beside it. A binding energy is the separate parts' energy less the pair's, so it's positive where they attract. At a fixed charge the parts share it in the cheapest way that their counted states allow, which may leave a hole (h⁺) or an electron (e⁻) to the crystal. At a given Fermi level each has its own stable charge, and electrons come and go at that level. A neutral defect is the lowest of its neutral state and its charged ones with their carriers given to the crystal, at the band's edge or self-trapped. Each charge has the lowest sites, shape and spin that were found for it, so a level may join states on unlike sites. Levels are thermodynamic. Stable charges, structures and unlabelled values are HSE06's. A level at or just beyond an edge is of a localised state, and may lie inside the real gap, above all where HSE06's is too narrow. Another functional's values are for the same charges, from its own valence band, and may lie outside its own gap. They're left out where no such state was obtained in it, or its lowest isn't counted. A state isn't counted if a carrier has over 30% of its weight spread on the far half of the atoms, so shallow, hydrogen-like levels are missing, and such a donor or acceptor shows as charged across the gap. Nor is one in which the host breaks down at an extreme charge, by joining its anions with more holes than the parts bring or by further atoms leaving their sites, though most that have a milder charge's shape do count, as do most pairs with v_O at +2. Such states weren't searched in full. A state's energy is its cell's less the perfect cell's, with its electrons exchanged at the valence band's top and no reservoir for its atoms. Its nearest atoms are in Å from its middle. An atom's moment is the spin in its share of the cell, which can be a neighbour's dangling bond's. A small v is a vacancy.", "notes_with_values_in_HSE06_unless_they_name_another_method": [], "band_gap_eV": {"HSE06": 2.23, "r2SCAN": 1.71}, "binding_energies": {"at_fixed_charge": [{"reaction": "B_Si(-1) + N_C(+1) → B_Si–N_C(0)", "binding_eV": {"HSE06": 0.87, "r2SCAN": 0.89, "r2SCAN_in_the_large_cell": 0.9}}], "by_fermi_level_in_HSE06": [{"fermi_level": "the valence band's top", "reaction": "B_Si(0) + N_C(+1) + e⁻ → B_Si–N_C(0)", "binding_eV": {"HSE06": 0.47}}, {"fermi_level": "mid-gap", "reaction": "B_Si(-1) + N_C(+1) → B_Si–N_C(0)", "binding_eV": {"HSE06": 0.87}}, {"fermi_level": "the conduction band's bottom", "reaction": "B_Si(-1) + N_C(+1) → B_Si–N_C(0)", "binding_eV": {"HSE06": 0.87}}], "between_neutral_defects_in_HSE06": {"binding_eV": {"HSE06": 2.7}, "with_their_carriers_in_the_crystal": ["N_C(+1)"]}, "further_apart_in_r2SCAN": {"charge": 0, "about": "Some pairings beyond nearest neighbours, on the nearest pair's kinds of site, each relaxed once at its spin, with no search. A negative energy means that it's bound more strongly.", "pairings": [{"sites_apart_Å": 3.61, "energy_above_the_nearest_pair_eV": {"r2SCAN": 0.47}}]}}, "stable_charges_in_HSE06": [0], "charge_transition_levels": [], "parts_alone": {"B_Si": {"stable_charges_in_HSE06": [0, -1], "charge_transition_levels": [{"transition": "(0/-1)", "above_valence_band_eV": {"HSE06": 0.4}, "below_conduction_band_in_HSE06_eV": 1.83}], "levels_at_or_just_beyond_an_edge_in_HSE06": [{"transition": "(+1/0)", "above_valence_band_eV": {"HSE06": 0.01}, "below_conduction_band_in_HSE06_eV": 2.22}]}, "N_C": {"stable_charges_in_HSE06": [1], "charge_transition_levels": []}}, "states": [{"method": "HSE06, with r²SCAN's change to the finer mesh in its energy", "charge": 0, "stable_for_fermi_levels_eV": [0.0, 2.23], "net_spin_μB": 0, "structure": "One N lies on a 4-fold site of C, with 3 Si at 1.80 Å. One B lies 0.36 Å from a 4-fold site of Si, with 3 C at 1.65 Å. Those two atoms are 2.42 Å apart.", "energy_eV": {"HSE06": 347.241}, "of_which_Kumagai_Oba_correction_eV": 0, "nearest_atoms": ["N -0.70 0.70 -0.70", "B 0.70 -0.70 0.70", "C -0.49 -1.52 1.51", "C 1.52 0.49 1.52", "C 1.52 -1.52 -0.49", "Si -1.68 1.68 0.45", "Si -1.68 -0.45 -1.68", "Si 0.45 1.68 -1.68"]}], "search": {"charges_tried": [-2, -1, 0, 1, 2], "r2SCAN_relaxations_in_the_small_cell": 214, "r2SCAN_relaxations_in_the_main_cell": 6, "HSE06_relaxations": 1}, "host_crystal": {"lattice": "relaxed in r²SCAN", "primitive_cell_Å": ["2.1781 -2.1781 0.0000", "-2.1781 0.0000 -2.1781", "2.1781 2.1781 0.0000"], "atoms_Å": ["Si 0.0000 0.0000 0.0000", "C 1.0891 -1.0891 -1.0891"], "static_permittivity_in_r2SCAN_xx_yy_zz": [9.8, 9.8, 9.8], "supercells": {"small": {"atoms": 90, "nearest_image_Å": 10.2}, "main": {"atoms": 216, "nearest_image_Å": 13.1, "matrix": [[-3, 0, 3], [-3, 0, -3], [-3, -6, -3]], "k_point": [0.23, -0.23, -0.25]}, "large": {"atoms": 512, "nearest_image_Å": 17.4}}}, "run_times": ["search of many r²SCAN relaxations, four at a time, in the small cell, 9 runs (90 atoms): 404 to 809 s each on 16 vCPUs (AMD EPYC).", "r²SCAN relaxation, in the main cell, 8 runs: 47 to 154 s each on 8 vCPUs (AMD EPYC).", "HSE06 band edges, in the primitive cell (2 atoms): 6 s on 32 vCPUs (AMD EPYC).", "r²SCAN band edges, in the primitive cell, 2 runs (2 atoms): 4 to 17 s each on 32 vCPUs (AMD EPYC).", "HSE06 relaxation, in the main cell, 2 runs: 5 to 6 s each on one H100.", "r²SCAN single point, in the main cell on 2×2×2 k-points, 4 runs: 49 to 61 s each on 16 vCPUs (AMD EPYC).", "r²SCAN single point, in the main cell: 40 s on 8 vCPUs (AMD EPYC).", "r²SCAN relaxation, in the large cell, 2 runs: 6 s each on one H100."]}